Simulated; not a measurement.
{"formula": "InOCl", "space_group": "Pmmn", "property": "one free layer's structure and bands, and the energy to peel it off the crystal", "method": {"name": "r²SCAN+rVV10, with HSE06 for the gap that is marked so", "program": "dft", "known_error": "In our tests its exfoliation energies lay within the wide scatter of measurements for three crystals and 35% under the one measurement for a fourth, the gaps of 11 monolayers were on average a fifth narrower than tunnelling spectra give on a substrate (which itself narrows them), and the ionisation energies of three dichalcogenides were within 0.15 eV of the usual values on a substrate, so that with the narrow gaps their affinities came out 0.4 to 0.6 eV too large, while wide-gap BN's ionisation energy was 1.5 eV too small. Those tests were all without HSE06."}, "notes": ["The layer's values leave out spin–orbit coupling.", "The shortest contact between the crystal's layers is Cl–Cl.", "The layer was relaxed with about 14 Å of vacuum between its images, keeping its symmetry, and wasn't tested for distortions or unstable vibrations. Its cell is converged to about 0.3% by its stress, with any steps made between relaxations in fixed cells.", "The space group and the ground state are the bulk crystal's, as are the sizes of the errors in the later notes, though their warnings about the method hold for the layer too.", "The remaining notes are on the crystal's structure and ground state.", "The gap in r²SCAN+rVV10 is typically 20 to 30% too narrow, by our tests."], "caution": "Some of these results are doubtful; see the notes after them.", "structure": {"free_layer": {"layer_group_in_its_standard_setting": "pmmn", "cell": {"a": 3.525, "b": 4.077, "gamma": 90.0}, "columns": ["element", "x", "y", "height_Å"], "atoms": [["In", 0.75, 0.75, -0.997], ["In", 0.25, 0.25, 0.997], ["O", 0.75, 0.25, -0.37], ["O", 0.25, 0.75, 0.37], ["Cl", 0.25, 0.75, -2.802], ["Cl", 0.75, 0.25, 2.802]], "relaxed_in": "r²SCAN+rVV10"}, "bulk_crystal": {"origin_choice": 2, "cell": {"a": 3.533, "b": 4.077, "c": 8.064}, "sites": [["In", "2a", 0.25, 0.25, 0.1233], ["O", "2b", 0.25, 0.75, 0.0459], ["Cl", "2b", 0.25, 0.75, 0.6535]], "relaxed_in": "r²SCAN+rVV10", "starting_structure": "a calculated one from the Materials Project"}}, "values": {"exfoliation_energy_meV_per_Å2": 13.2, "exfoliation_energy_meV_per_atom": 32, "layer_band_gap_eV": 3.39, "layer_gap_is_direct": false, "layer_least_direct_gap_eV": 3.66, "layer_valence_top_at": "S", "layer_conduction_bottom_at": "Γ", "layer_band_gap_hse06_eV": 4.3, "layer_ionisation_energy_eV": 8.07, "layer_electron_affinity_eV": 4.68, "layer_magnetic_order": "none", "layer_thickness_between_outermost_nuclei_Å": 5.6, "layer_strain_when_freed_percent": {"least": -0.2, "greatest": 0.0}, "layer_spacing_in_the_crystal_Å": 8.06, "shortest_contact_between_layers_Å": 3.66}, "ground_state": {"method": "r²SCAN+rVV10", "program": "dft", "energy_above_hull_meV_per_atom": 0, "magnetic_order": "none"}, "notes_on_the_results": {"notes": ["Where the edges lie is less sure than the gap, since other valleys may come close.", "In HSE06, by the DFT code, at the same positions and without spin–orbit coupling, the layer's gap is 4.30 eV, indirect by 0.27 eV. The crystal's gap in HSE06 is 4.01 eV.", "The remaining notes are on the crystal's structure and ground state.", "Learned potentials relaxed some other structures of this formula and put them higher, and DFT didn't calculate them, so one may still be lower."]}, "run_times": {"this_property": ["r²SCAN+rVV10 single point, 5 runs (6 atoms): from 4 s to 10 s (both of those: 168 k-points) on 4 vCPUs (AMD EPYC), summing to 31 s.", "r²SCAN+rVV10 relaxation in a fixed cell, 4 runs (6 atoms, 42 k-points, cell with vacuum): from 9 s to 13 s (both of those: 4 steps) on 4 vCPUs (AMD EPYC), summing to 45 s.", "r²SCAN+rVV10 single point with band energies, 3 runs (6 atoms, 42 k-points, cell with vacuum): from 6 s (bands at 10 k-points) to 8 s (bands at 62 k-points) on 4 vCPUs (AMD EPYC), summing to 21 s.", "HSE06 single point with band energies (6 atoms, 30 k-points, bands at 2 k-points, cell with vacuum): 11 s on 16 vCPUs (AMD EPYC).", "HSE06 single point (6 atoms, 64 k-points): 8 s on 16 vCPUs (AMD EPYC).", "Together these used 12 vCPU-minutes."]}}